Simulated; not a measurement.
{"formula": "Fr2Zn3F8", "space_group": "C2/m", "property": "spin–orbit splittings at the band edges", "method": {"name": "r²SCAN with spin–orbit coupling", "program": "dft", "known_error": "In our tests on 11 semiconductors with no atom heavier than tellurium, r²SCAN's split-off energies were typically 5% under the measured ones (in Carrier and Wei, arXiv:cond-mat/0403409), while its gaps are usually too narrow, and its spin splittings have had only one test against measurement (Sakano et al., arXiv:1205.3005)."}, "notes": ["The bands, and so the gap, were made self-consistent with spin–orbit coupling, with no atom moved.", "The crystal has an inversion, which with time reversal keeps every level twofold, so no band's spins are split.", "Coordinates of k are in the reciprocal axes of the conventional cell.", "The remaining notes are on the crystal's structure and ground state.", "Nearly all the compounds of Fr from which the hull is built are copies of like elements' compounds, so a missing competing phase is likelier than usual.", "The gap of a halide in r²SCAN is typically 25 to 35% too narrow, by our tests."], "structure": {"cell": {"a": 14.215, "b": 6.395, "c": 5.462, "beta": 108.36}, "sites": [["Fr", "4i", 0.2763, 0, 0.8128], ["Zn", "2a", 0, 0, 0], ["Zn", "4h", 0, 0.2571, 0.5], ["F", "4i", 0.0799, 0, 0.3957], ["F", "4i", 0.409, 0, 0.5093], ["F", "8j", 0.0758, 0.2153, 0.871]], "relaxed_in": "r²SCAN", "starting_structure": "a guess, made by putting other elements into another crystal's structure, with its cell estimated from like compounds, by learned potentials and a fit to DFT's volumes"}, "values": {"r²SCAN_gap_without_the_coupling_eV": 4.57, "r²SCAN_gap_with_the_coupling_eV": 4.57, "valence_top_at": "zone-boundary point k = (0, 0, 0.5)", "conduction_bottom_at": "Γ", "valence_spin_splitting_meV": 0, "valence_spin_splitting_coefficient_α_eV_Å": 0, "conduction_spin_splitting_meV": 0, "conduction_spin_splitting_coefficient_α_eV_Å": 0}, "ground_state": {"method": "r²SCAN", "program": "dft", "energy_above_hull_meV_per_atom": 36, "magnetic_order": "none"}, "notes_on_the_results": {"notes": ["Without the coupling, neither edge is a threefold level that lies clear of the other bands, so no split-off energy is given."]}, "run_times": {"this_property": ["r²SCAN+SOC single point with band energies (13 atoms, 48 k-points, with a search for the band edges over many further k-points): 3.9 min on 16 vCPUs (Intel Xeon)."]}}